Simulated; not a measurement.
{"formula": "Mg2CoIrAs2", "space_group": "Ibam", "property": "altermagnetism and spin splitting", "method": {"name": "r²SCAN", "program": "dft", "known_error": "Its classing of a given order agreed with a second analysis for all 137 antiferromagnets in our tests, so it is as sure as the calculated order and structure."}, "notes": ["The values leave out spin–orbit coupling.", "The remaining notes are on the crystal's structure and ground state.", "r²SCAN puts the magnetic metals Cr, Fe and Co too low in energy beside many of their compounds, so one that has been made can seem unstable, most of all where that element is among its competing phases.", "r²SCAN can give a metal moments that are too large, or that the real one lacks, and can choose the wrong order."], "caution": "The crystal's structure or ground state is in some doubt; see the notes after the results.", "structure": {"cell": {"a": 5.77, "b": 11.93, "c": 5.694}, "sites": [["Mg", "8j", 0.2445, 0.345, 0], ["Co", "4a", 0, 0, 0.25], ["Ir", "4b", 0.5, 0, 0.25], ["As", "8j", 0.2235, 0.12, 0]], "relaxed_in": "r²SCAN", "starting_structure": "a calculated one from the Alexandria database"}, "values": {"is_altermagnet": false, "largest_spin_moment_within_a_sphere_μB": 1.16}, "ground_state": {"method": "r²SCAN", "program": "dft", "energy_above_hull_meV_per_atom": 131, "magnetic_order": "antiferromagnetic", "kind_of_order_is_decided_in_this_method": false}, "notes_on_the_results": {"notes": ["In the calculated order, spins are parallel out to 6.43 Å, and opposed in all of the Co–Co pairs at 6.63 Å and in all at 7.21 Å. The real crystal's pattern can be another.", "It isn't an altermagnet, since a translation takes one spin's atoms to the other's, which makes the two spins' bands the same at every k-point. None of the orders that were searched is one.", "The remaining notes are on the crystal's structure and ground state.", "The magnetic order is undecided, since the lowest states are too close to rank with confidence."]}}